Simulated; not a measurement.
{"formula": "RbKSiTe3", "space_group": "P-1", "property": "electric field gradients and quadrupole couplings", "method": {"name": "r²SCAN+rVV10", "program": "dft", "known_error": "In our tests on 74 crystals, 83 quadrupole couplings of various elements lay typically 10% from the measured ones, and within 25% four times in five, though small ones can be far off."}, "notes": ["The gradients are for atoms at rest. Vzz is the tensor's principal value of largest size. A coupling is the size of eQVzz/h, for the isotope's tabulated quadrupole moment Q (Stone, IAEA, INDC(NDS)-0833, 2021). A site's number counts its element's sites in the structure's order.", "Spin–orbit coupling is left out, which can move the gradients at and beside Te. In our tests it moved some heavy elements' by next to nothing, and Bi's in Bi₂Se₃ by over half.", "The remaining notes are on the crystal's structure and ground state.", "The gap in r²SCAN+rVV10 is typically 20 to 30% too narrow, by our tests."], "caution": "Some of these results are doubtful; see the notes after them.", "structure": {"cell": {"a": 7.339, "b": 7.914, "c": 9.207, "alpha": 74.74, "beta": 73.58, "gamma": 66.35}, "sites": [["Rb", "2i", 0.1439, 0.4629, 0.1841], ["K", "2i", 0.3852, 0.7948, 0.3928], ["Si", "2i", 0.1417, 0.9398, 0.8164], ["Te", "2i", 0.1424, 0.1801, 0.5831], ["Te", "2i", 0.2217, 0.0321, 0.0368], ["Te", "2i", 0.3404, 0.6122, 0.7827]], "relaxed_in": "r²SCAN+rVV10", "starting_structure": "a calculated one from the Open Quantum Materials Database"}, "values": {"sites": {"Rb": {"Vzz_1e21_V_per_m2": -2.89, "asymmetry": 0.99, "isotope": "87Rb", "quadrupole_coupling_size_MHz": 9.33, "highest_NQR_line_MHz": 5.38}, "K": {"Vzz_1e21_V_per_m2": 0.66, "asymmetry": 0.68, "Vzz_axis": "at 57° to its shortest bond (to Te)", "isotope": "39K", "quadrupole_coupling_size_MHz": 0.966, "highest_NQR_line_MHz": 0.518}, "Si": {"Vzz_1e21_V_per_m2": 2.39, "asymmetry": 0.94}, "Te1": {"Vzz_1e21_V_per_m2": 54.8, "asymmetry": 0.12}, "Te2": {"Vzz_1e21_V_per_m2": -50.1, "asymmetry": 0.59}, "Te3": {"Vzz_1e21_V_per_m2": 54.2, "asymmetry": 0.11}}}, "ground_state": {"method": "r²SCAN+rVV10", "program": "dft", "energy_above_hull_meV_per_atom": 14, "magnetic_order": "none"}, "notes_on_the_results": {"notes": ["Where the asymmetry is near 1, Vzz's sign and axis say little.", "The remaining notes are on the crystal's structure and ground state.", "The crystal's relaxation moved far from the starting structure."]}, "run_times": {"this_property": ["r²SCAN+rVV10 single point with electric field gradients (12 atoms, 100 k-points): 9 s on 16 vCPUs (AMD EPYC)."]}}